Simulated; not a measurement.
{"formula": "Mg5MnSe6", "space_group": "C2/m", "property": "orbital make-up of the electronic states", "method": {"name": "r²SCAN, with Löwdin's projections of the states", "program": "our DFT code", "known_error": "In our tests on 61 crystals, our DFT code and VASP agreed within 0.05 eV on a centre and 1 point on a share nine times in ten, but another choice of orbitals often changes a share by 10 to 60% of itself, and typically moves a centre by 0.1 eV, or by 0.3 for an early metal's d and 0.7 for a metal's p."}, "notes": ["Our DFT code projects the states on free atoms' orbitals, made orthogonal by Löwdin's method, and our own script averages over energy, so counts and shares are approximate.", "A shell's centre is the mean energy of the middle 80% of its filled states, over all its element's atoms, and its marks are the means around their 10% and 90% points. Its count includes its share of the bonds, so a formally empty shell has one too.", "Energies are from the valence-band top, and states are counted down to −12 eV, or −17 for Se 4p. A shell may have gaps between its marks, so its centre is a mean and needn't be a level. Weight in a distant band can pull a mark far out, and the centre too.", "The shares of the highest filled and the lowest empty state are means over any states that are degenerate with them. Those within 0.3 eV can differ, since a flatter band nearby can outweigh that state.", "These states are calculated without spin–orbit coupling, which would split Se 4p.", "The remaining notes are on the crystal's structure and ground state.", "r²SCAN can choose the wrong magnetic order, or give one to a crystal that really has none."], "caution": "Some of these results are doubtful; see the notes after them.", "structure": {"cell": {"a": 6.698, "b": 11.601, "c": 6.698, "beta": 109.46}, "sites": [["Mg", "2a", 0, 0, 0], ["Mg", "4g", 0, 0.3337, 0], ["Mg", "4h", 0, 0.1668, 0.5], ["Mn", "2d", 0, 0.5, 0.5], ["Se", "4i", 0.2504, 0, 0.7493], ["Se", "8j", 0.2495, 0.3336, 0.7495]], "relaxed_in": "r²SCAN", "starting_structure": "a calculated one from the Alexandria database"}, "values": {"filled_shells": {"Mn 3d": {"electrons_per_atom": 5.3, "centre_eV": -2.76, "lower_mark_eV": -4.0, "upper_mark_eV": -1.0}, "Se 4p": {"electrons_per_atom": 5.4, "centre_eV": -2.5, "lower_mark_eV": -4.5, "upper_mark_eV": -0.8}}, "shares_within_0.3_eV_of_the_valence_band_top_percent": {"Se 4p": 75, "Mn 3d": 21, "the rest": 5}, "shares_within_0.3_eV_of_the_conduction_band_bottom_percent": {"Mn 3d": 4, "Se 4p": 3, "the rest": 92}, "shares_of_the_highest_filled_state_percent": {"Se 4p": 74, "Mn 3d": 22, "the rest": 4}, "shares_of_the_lowest_empty_state_percent": {"Mn 3d": 1, "the rest": 99}}, "ground_state": {"method": "r²SCAN", "program": "our DFT code", "energy_above_hull_meV_per_atom": 20, "magnetic_order": "antiferromagnetic"}, "notes_on_the_results": {"notes": ["The rest of the states lies in shells that aren't named, such as most elements' outer s, or in no orbital, as between the atoms. At the conduction-band bottom it is so large that the named shells are a poor description. Most metals' empty p shells aren't projected on, so their neighbours' counts and shares take in part of that weight.", "The remaining notes are on the crystal's structure and ground state.", "Without a U, the gap in r²SCAN of a compound with moments on an open d shell can be several times too narrow."]}, "run_times": {"this_property": ["Our DFT code, r²SCAN single point with density of states (24 atoms, 48 k-points, 405-point k-mesh for the density of states, spin-polarised): 9.0 min on 16 vCPUs (AMD EPYC)."]}}